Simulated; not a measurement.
{"formula": "NbFeIr", "space_group": "Imma", "property": "relaxed structure and formation energy", "method": {"name": "r²SCAN", "program": "our DFT code", "known_error": "On magnetic metals in our tests, it missed measured formation enthalpies by 0.08 eV per atom and volumes by 2% on average. Its competing phases and elements may have used any of our builds. Put on one zero, their energies agreed within 0.13 meV per atom in nine of ten, but about one magnetic run in fifty ended in another state."}, "notes": ["A learned potential took the relaxation's first steps, and DFT finished it. No distortion of lower symmetry was looked for, except any that an order of spins or orbitals brings, so the crystal may be unstable against one.", "The values with spin–orbit coupling rest on a further run, with no atom moved and the spins started along c. All the others leave it out. In our tests on six compounds, our DFT code and VASP differed by 0.01 eV per atom on average in the coupling's effect on the formation energy.", "The hull is built from a list of measured and predicted phases of these elements, in the same method. Most of those were relaxed by a learned potential and then loosely by DFT, which in a few left the potential's cell as it was.", "In our tests the cohesive energies of 22 transition metals missed by 0.4 eV per atom on average, and a compound carries its elements' errors in proportion.", "The states at the Fermi level are averaged over about 0.1 eV.", "The formation energy is relative to bcc Nb, ferromagnetic bcc Fe and fcc Ir.", "Our list of phases has no other structure of this formula, so none was compared.", "r²SCAN puts the magnetic metals Cr, Fe and Co too low in energy beside many of their compounds, so one that has been made can seem unstable, most of all where that element is among its competing phases. In our tests, the formation energies of CoSb, Co₂P, Zr₂Co, HfCo₂, FeGe, FeSi and Cr₃Si lay about 0.1 to 0.2 eV per atom above measured ones, but those of Pt's alloys with Cr or Fe (CrPt₃, FePt, FePt₃ and Fe₃Pt) lay about as far below.", "r²SCAN can give a metal moments that are too large, or that the real one lacks, and can choose the wrong order."], "structure": {"cell": {"a": 4.823, "b": 5.289, "c": 6.964}, "sites": [["Nb", "4e", 0, 0.25, 0.6193], ["Fe", "4c", 0.25, 0.25, 0.25], ["Ir", "4a", 0, 0, 0]], "relaxed_in": "r²SCAN", "before_relaxation": {"source": "a calculated one from the Alexandria database", "space_group": "Imma", "cell": {"a": 4.836, "b": 5.267, "c": 7}, "sites": [["Nb", "4e", 0, 0.25, 0.6165], ["Fe", "4c", 0.25, 0.25, 0.25], ["Ir", "4a", 0, 0, 0]]}}, "values": {"formation_energy_eV_per_atom": -0.331, "energy_above_hull_meV_per_atom": 63, "cohesive_energy_eV_per_atom": 6.4, "band_gap_eV": 0.0, "states_at_fermi_level_per_eV_per_atom": 0.83, "unenhanced_sommerfeld_coefficient_mJ_per_K2_per_mol_of_atoms": 1.95, "density_g_per_cm3": 12.75, "volume_Å3_per_atom": 14.8, "magnetic_order": "ferromagnetic", "kind_of_order_is_decided_in_this_method": true, "net_moment_μB_per_formula_unit": 2.29, "formation_energy_with_spin_orbit_eV_per_atom": -0.341, "band_gap_with_spin_orbit_eV": 0.0, "states_at_fermi_level_with_spin_orbit_per_eV_per_atom": 0.85, "dimensions_of_bonding": 3, "is_polar": false, "nearest_neighbours_Å": {"Fe–Fe": 2.41, "Fe–Ir": 2.5, "Nb–Fe": 2.84}, "neighbours": {"Nb": "6 Fe (2 at 2.84 and 4 at 3.05 Å), 6 Ir (4 at 2.87 and 2 at 2.96 Å) and 4 Nb (2 at 3.02 and 2 at 3.12 Å)", "Fe": "2 Fe at 2.41 Å, 4 Ir at 2.50 Å and 6 Nb (2 at 2.84 and 4 at 3.05 Å) [icosahedron]", "Ir": "4 Fe at 2.50 Å, 2 Ir at 2.64 Å and 6 Nb (4 at 2.87 and 2 at 2.96 Å) [icosahedron]"}, "lowest_mixture_of_other_formulas": [{"formula": "NbIr", "space_group": "Cmcm", "share_of_atoms": 0.667, "formation_energy_eV_per_atom": -0.59}, {"formula": "Fe", "share_of_atoms": 0.333}], "energy_above_that_mixture_meV_per_atom": 63}, "run_times": {"relaxation_and_ground_state": ["The learned potential PET-OMat, first guess at the structure, which DFT may not use (6 atoms): 10 s on 4 vCPUs (AMD EPYC).", "Our DFT code, r²SCAN single point, 2 runs (6 atoms, spin-polarised): 22 s (5×5×5 k-mesh) and 35 s (384 k-points, light settings) on 4 vCPUs (Intel Xeon).", "Our DFT code, r²SCAN relaxation, 5 runs (spin-polarised): from 11 s (6 atoms, 8×8×8 k-mesh, 8 steps) to 58 s (24 atoms, 128 k-points, 5 steps) on 16 vCPUs, summing to 2.8 min.", "Our DFT code, r²SCAN single point, 6 runs: from 9 s (6 atoms, 384 k-points, light settings) to 44 s (6 atoms, 10×10×10 k-mesh, spin-polarised) on 4 vCPUs (Intel Xeon), summing to 2.5 min.", "Our DFT code, r²SCAN single point, 9 runs (spin-polarised): from 11 s (6 atoms, 1,280 k-points) to 51 s (24 atoms, 320 k-points) on 16 vCPUs, summing to 3.1 min.", "Our DFT code, r²SCAN single point with band energies (6 atoms, 1,280 k-points, bands at 390 k-points, spin-polarised): 15 s on 16 vCPUs (AMD EPYC).", "Our DFT code, r²SCAN single point with density of states (6 atoms, 192 k-points, 1,536-point k-mesh for the density of states, spin-polarised): 8 s on 16 vCPUs (AMD EPYC).", "Our DFT code, r²SCAN+SOC single point with density of states (6 atoms, 192 k-points, 1,536-point k-mesh for the density of states): 31 s on 16 vCPUs (Intel Xeon).", "Together these used 2.0 vCPU-hours."]}}